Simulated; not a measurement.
{"formula": "CuScO2", "space_group": "R-3m", "property": "vacancy", "of": {"defect": "Sc vacancy", "ends_as": "Cu on Sc's site, 4.7 Å from a vacancy of Cu", "charge": 0}, "method": {"name": "r²SCAN supercell, relaxed in a fixed cell", "program": "dft", "known_error": "In 25 pure metals the vacancy's energy was 0.3 eV from the measured one on average and up to 1.1 eV off, and five vacancies other than O's in compounds with a gap were 0.2 to 1.1 eV too low; no alloy or metallic compound was checked, and of magnetic compounds only two oxides, whose O vacancies were 0.3 and 0.9 eV too high."}, "notes": ["It is in a supercell of 100 atoms that repeats every 10.9 Å.", "In the compound the chemical potential of Sc is at most its element's, and wherever it is lower, the vacancy costs less by as much.", "Only the neutral defect was calculated, though in a crystal with a gap a charged one may cost less.", "The remaining notes are on the crystal's structure and ground state.", "r²SCAN binds monovalent Cu in oxides too weakly against divalent Cu and the metal, by about 0.1 eV for each Cu atom in our test against measurement. So it makes Cu₂O unstable against CuO and Cu, though the real one is stable.", "r²SCAN puts Cu's and Ag's filled d levels too high, so such a compound's gap is typically 0.8 to 1.5 eV too narrow, and can close."], "caution": "Some of these results are doubtful; see the notes after them.", "structure": {"cell": {"a": 3.216, "c": 17.031}, "sites": [["Cu", "3a", 0, 0, 0], ["Sc", "3b", 0, 0, 0.5], ["O", "6c", 0, 0, 0.107]], "relaxed_in": "r²SCAN", "starting_structure": "a measured one from the Crystallography Open Database"}, "values": {"formation_energy_with_its_atom_put_in_its_element_eV": 9.4, "the_same_with_no_atom_moved_eV": 12.57, "element_as": "hcp Sc (space group P6_3/mmc, ferromagnetic in r²SCAN, unlike the real metal; the moments lower that metal by about 40 meV per Sc atom)", "change_of_net_moment_muB": null}, "ground_state": {"method": "r²SCAN", "program": "dft", "energy_above_hull_meV_per_atom": 12, "magnetic_order": "none"}, "notes_on_the_results": {"notes": ["Relaxing moves the nearest atoms: 6 O by 0.04 Å inwards on average. One Cu atom moves into the empty site and leaves its own, so the defect is an antisite, 4.7 Å from a vacancy of Cu. The distances that shorten by 0.4 Å or more, to under 3.6 Å, are 1 Cu–O from 4.28 to 2.05 Å, 2 Cu–O from 3.70 to 2.08 Å, 2 Cu–Sc from 7.27 to 3.17 Å, 1 Cu–O from 5.86 to 2.08 Å, 2 Cu–O from 6.24 to 2.08 Å, 2 Cu–Sc from 5.67 to 3.18 Å and 4 more, which may include new bonds.", "It has a moment of 3.00 μB. A state with another net moment lies within 0.01 eV of this one, so its moment is unsure. The crystal's gap in r²SCAN is 2.47 eV, and the vacancy leaves 2.0 empty states in it, about 0.4 eV above the valence band, and 1.0 holes in the valence band or near it.", "Many real oxides, nitrides and halides trap a hole on one or two anions beside a cation's vacancy, and a functional without exact exchange tends to spread it. So such a vacancy's empty levels may lie much deeper in the gap, and nothing here shows that it is a shallow acceptor.", "A learned potential (PET-OMat) gave DFT its first guess, and found no other low minimum by pushing the atoms around this vacancy. Two further starting structures for DFT had a new bond between two of the vacancy's anions. Those gave no clearly lower form. The potential also relaxed nearby atoms of other elements into the empty site. Only its lowest result was a further starting structure for DFT, with one Cu moved in from 4.7 Å away, though the nearest Cu lies at 3.4 Å. That led to the lowest form. No run began with a new bond between the anions around the site that the Cu left, which might lower the form with the moved Cu. A form with the site still empty could persist behind a barrier, which wasn't calculated. Such a search can miss a still lower form. Also relaxed: the same site from its first guess, 0.86 eV higher (its largest move is O's 0.29 Å); the same site from a starting structure with bonded anions, 3.91 eV higher (its largest move is O's 0.85 Å and its shortest new contact is O–O at 1.57 Å). Part of that comparison is only on the relaxation's coarser k-points."]}, "run_times": {"this_property": ["The learned potential PET-OMat, relaxations of a supercell with a vacancy (99 atoms, 1 defect position): 64 s on 16 vCPUs (AMD EPYC).", "r²SCAN relaxation in a fixed cell, 10 runs (2×2×2 k-mesh): from 40 s (99 atoms, 6 steps) to 7.8 min (99 atoms, spin-polarised, 6 steps) on 16 vCPUs, summing to 23 min.", "r²SCAN single point, 13 runs (99 atoms, spin-polarised): from 34 s (2×2×2 k-mesh) to 7.2 min (3×3×3 k-mesh) on 16 vCPUs, summing to 22 min.", "r²SCAN single point, 8 runs: from 4 s (4 atoms, 200 k-points) to 8.0 min (99 atoms, 2×2×2 k-mesh, spin-polarised) on 4 vCPUs, summing to 34 min.", "Together these used 15 vCPU-hours.", "Its runs, timed or not, include those on the perfect crystal, but not any shared ones behind its element's energy.", "Besides those, the learned potential PET-OMat, relaxations with an atom of another element moved into the empty site: 26 min on 16 vCPUs (AMD EPYC), for 64 vacancies at once."]}}